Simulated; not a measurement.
{"formula": "Sn2S3", "space_group": "Pnma", "property": "point defect", "of": {"defect": "Cl on S's site", "site": ["S", "4c", 0.2844, 0.25, 0.7122]}, "method": {"name": "HSE06 supercell at one k-point, with the atoms relaxed from where r²SCAN+rVV10 left them after a search in PBEsol, and corrected for its size, with r²SCAN+rVV10's changes of energy in a larger supercell of 120 atoms", "program": "VASP 6.6.1, with our DFT code for the band gap and the permittivities, and pydefect 0.10.1 for the correction", "known_error": "Twenty donors' levels were 0.13 eV from measured ones on average, but the eight deeper than 0.1 eV were 0.3 off and the worst 1.2; those tests had no larger supercell and no relaxation in the hybrid."}, "notes": ["Charges from +1 to −1 were calculated, in a supercell of 60 atoms whose images lie 9.7 Å apart. There, at one mean-value k-point, away from Γ, VASP relaxed 33 defect structures with PBEsol, and then, with r²SCAN+rVV10, the best at each charge that the defect held. A relaxation stops, often at its first step in the second functional, once it is predicted to gain under 4 meV more in the first or 8 meV in the second, and that gain is counted. One that runs out of steps may have up to 50 meV left. The size correction (after Kumagai and Oba) uses a static permittivity of 16 to 21 by axis. Each of three sites of S had its own search through the charges. The numbers here are for the site S3, on which the defect costs least in r²SCAN+rVV10, to within 0.05 eV, at a charge of 0.", "Only the nearest neighbours are listed, so longer bonds may be left out. An element's sites are numbered in the order in which the structure lists them."], "caution": "Some of these results are doubtful; see the notes after them.", "structure": {"cell": {"a": 8.974, "b": 3.758, "c": 14.084}, "sites": [["Sn", "4c", 0.0213, 0.25, 0.1682], ["Sn", "4c", 0.163, 0.25, 0.5517], ["S", "4c", 0.0199, 0.25, 0.3935], ["S", "4c", 0.1633, 0.25, 0.996], ["S", "4c", 0.2844, 0.25, 0.7122]], "relaxed_in": "r²SCAN+rVV10", "starting_structure": "a measured one from the Crystallography Open Database"}, "values": {"host_band_gap_eV": 1.33, "stable_charges": [1, -1], "further_charges_may_be_stable": true, "transition_levels": [{"charges": "+1/-1", "above_valence_band_eV": 1.0, "below_conduction_band_eV": 0.33}]}, "ground_state": {"method": "r²SCAN+rVV10", "program": "our DFT code", "energy_above_hull_meV_per_atom": 0, "magnetic_order": "none"}, "notes_on_the_results": {"notes": ["VASP then relaxed the perfect cell and four of the defect's structures in HSE06, on the same lattice but without dispersion forces. The perfect cell's atoms moved by up to 0.04 Å, which gained 0.09 eV, and the defect's structures were given the same moves beforehand. The valence-band top is the perfect cell's highest level, moved by r²SCAN's step from its k-point to the true top. The gap of 1.33 eV is HSE06's by our DFT code on r²SCAN's structure, plus the 0.09 eV by which relaxing widened it at the cell's k-point. These values leave out spin–orbit coupling, which hardly changes the ground state's gap.", "With r²SCAN+rVV10, VASP also relaxed the states that are stable or nearly so in a larger supercell, of 120 atoms whose images lie 14.4 Å apart, and corrected them likewise. That changed their energies by −0.02 eV at +1, +0.01 eV at 0 and 0.00 eV at −1. HSE06 wasn't run in that cell, and its energies at those charges are given the same changes.", "As the Fermi level rises through the gap, the defect's charge goes from +1 to −1. (+1/−1) lies 1.00 eV above the valence-band top and 0.33 eV below the conduction-band bottom. It takes more than one electron at once, but there the charge 0 lies 0.07 eV higher, so near that a negative U isn't shown.", "Counting from the valence-band top, the study from r²SCAN+rVV10's energies, in HSE06's gap of 1.24 eV on r²SCAN's structure, has (+1/−1) at 0.96 eV.", "At a charge of +1, it has 3 Sn at 2.62 to 2.85 Å, where S had 3 Sn at 2.49 to 2.63 Å. At a charge of −1, it has 3 Sn at 2.74 to 2.89 Å and 2 S at 3.32 Å, where S had 3 Sn at 2.49 to 2.63 Å, and lies 0.6 Å off the site.", "The defect's own relaxation in HSE06 gained 0.03 eV at +1, 0.03 eV at 0 and 0.02 eV at −1.", "The following capture's numbers are only for information, and aren't settled, since one of its two states isn't counted as stable. At a charge of −1 the defect can capture a hole from the valence-band top, which frees 0.93 eV. The atoms then move, by 3.9 amu^½ Å in mass-weighted distance, and give 0.51 eV to phonons, so the emission peaks at 0.43 eV. Of that relaxation, 0.09 eV is the correction for the cell's size, mostly for the ions' polarisation beyond it. The motion and its forces are only those within the cell. By the forces that set off that motion, the phonons' mean energy is 25 meV, and so the Huang–Rhys factor is 20. That makes the band 0.27 eV wide at half its height in the cold, and 0.40 eV at 300 K. The two states' parabolas cross 0.09 eV up, which is the classical barrier to capture without light. Any error in HSE06's gap passes into these energies. This capture is at the level (0/−1), 0.93 eV above the valence-band top and 0.40 eV below the conduction-band bottom. That isn't among the levels above, since the state at a charge of 0 misses being stable by 0.07 eV where it comes nearest. In that state, with one unpaired electron and 39% of the atoms' spin on one Sn, it has 3 Sn at 2.76 to 2.82 Å, where S had 3 Sn at 2.49 to 2.63 Å.", "The levels on the other sites are only for information, and are from r²SCAN+rVV10's energies in the first supercell, counted from HSE06's valence-band top. On S2 it costs 0.01 eV more in mid-gap, and has (+1/0) at 0.95 eV; (0/−1) at 1.15 eV. On S1 it costs 0.18 eV more in mid-gap, and has (+1/0) at 0.85 eV; (0/−1) unsettled at 1.13 eV.", "The remaining notes are on the crystal's structure and ground state.", "At its size, the gap in r²SCAN+rVV10 is typically 20 to 40% too narrow, by our tests, and can be under half the real one."]}, "run_times": {"this_property": ["Our DFT code, r²SCAN single point, 2 runs (20 atoms): 13 s (20 k-points) and 23 s (84 k-points) on 4 vCPUs (AMD EPYC).", "Our DFT code, r²SCAN single point with band energies, 3 runs (20 atoms, 48 k-points): from 8 s (bands at 18 k-points) to 13 s (bands at 75 k-points) on 16 vCPUs (AMD EPYC), summing to 31 s.", "Our DFT code, r²SCAN single point with band energies, 2 runs (20 atoms): 23 s (48 k-points, bands at 5 k-points) and 55 s (42 k-points, bands at 4 k-points) on 4 vCPUs (AMD EPYC).", "Our DFT code, HSE06 single point with band energies (20 atoms, 32 k-points, bands at 6 k-points): 1.7 min on 32 vCPUs (AMD EPYC).", "Our DFT code, r²SCAN DFPT Γ-point phonons, permittivity and Born charges with their ground state (20 atoms, 48 k-points, further k-points of its own for the field's response): 94 s on 16 vCPUs (AMD EPYC).", "pydefect, finite-size charge corrections, 81 runs: 2 to 5 s each on 4 vCPUs, summing to 3.6 min.", "Its runs, timed or not, include those on the perfect crystal, and the semilocal search for the defect's structures."]}}